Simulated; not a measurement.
{"formula": "Ag2GeTe2Se", "space_group": "Cmc2_1", "property": "relaxed structure and formation energy", "method": {"name": "r²SCAN+rVV10", "program": "dft", "known_error": "On compounds with a large volume per atom in our tests, it missed measured formation enthalpies by 0.06 eV per atom and volumes by 1.7% on average. Its competing phases and elements may have used any of our builds. Put on one zero, their energies agreed within 0.13 meV per atom in nine of ten, but about one magnetic run in fifty ended in another state."}, "notes": ["A learned potential took the relaxation's first steps, and DFT finished it. No distortion of lower symmetry was looked for, except any that an order of spins or orbitals brings, so the crystal may be unstable against one.", "The values with spin–orbit coupling rest on a further run, with no atom moved. All the others leave it out.", "The hull is built from a list of measured and predicted phases of these elements, in the same method. Most of those were relaxed by a learned potential and then loosely by DFT, which in a few left the potential's cell as it was.", "In our tests the cohesive energies of 22 transition metals missed by 0.4 eV per atom on average, and a compound carries its elements' errors in proportion.", "Our list of phases has no other structure of this formula, so none was compared.", "r²SCAN+rVV10 puts Cu's and Ag's filled d levels too high, so such a compound's gap is typically 0.6 to 1.1 eV too narrow, and can close."], "caution": "Some of these results are doubtful; see the notes after them.", "structure": {"cell": {"a": 13.163, "b": 7.478, "c": 7.023}, "sites": [["Ag", "8b", 0.1513, 0.165, 0], ["Ge", "4a", 0, 0.3503, 0.4902], ["Te", "8b", 0.1616, 0.1884, 0.3897], ["Se", "4a", 0, 0.3504, 0.851]], "relaxed_in": "r²SCAN+rVV10", "before_relaxation": {"source": "a calculated one from the Alexandria database", "space_group": "Cmc2_1", "cell": {"a": 13.35, "b": 7.594, "c": 7.15}, "sites": [["Ag", "8b", 0.1542, 0.1696, 0], ["Ge", "4a", 0, 0.3483, 0.4909], ["Te", "8b", 0.1609, 0.1831, 0.3883], ["Se", "4a", 0, 0.3511, 0.8523]]}}, "values": {"formation_energy_eV_per_atom": -0.084, "energy_above_hull_meV_per_atom": 44, "cohesive_energy_eV_per_atom": 3.1, "band_gap_eV": 0.18, "gap_is_direct": false, "least_direct_gap_eV": 0.34, "density_g_per_cm3": 5.98, "volume_Å3_per_atom": 28.8, "magnetic_order": "none", "formation_energy_with_spin_orbit_eV_per_atom": -0.081, "band_gap_with_spin_orbit_eV": 0.16, "least_direct_gap_with_spin_orbit_eV": 0.24, "dimensions_of_bonding": 3, "is_polar": true, "nearest_neighbours_Å": {"Ge–Se": 2.44, "Ge–Te": 2.55, "Ag–Se": 2.64}, "neighbours": {"Ag": "1 Se at 2.64 Å and 3 Te (1 at 2.75, 1 at 2.76 and 1 at 2.80 Å) [AgSeTe₃ tetrahedron, angles 102 to 115°]", "Ge": "2 Se at 2.44 and 2.53 Å and 2 Te at 2.55 Å [GeSe₂Te₂ tetrahedron, angles 106 to 114°]", "Te": "1 Ge at 2.55 Å and 3 Ag (1 at 2.75, 1 at 2.76 and 1 at 2.80 Å)", "Se": "2 Ge at 2.44 and 2.53 Å and 2 Ag at 2.64 Å"}, "shortest_distances_of_other_pairs_Å": {"Ag–Ag": 3.98}, "lowest_mixture_of_other_formulas": [{"formula": "Ag8GeTe6", "space_group": "Pna2_1", "share_of_atoms": 0.625, "formation_energy_eV_per_atom": -0.076, "structure_is_by_analogy": true}, {"formula": "GeSe2", "space_group": "I-42d", "share_of_atoms": 0.25, "formation_energy_eV_per_atom": -0.301, "structure_is_from": "the Materials Project"}, {"formula": "GeTe", "space_group": "R-3m", "share_of_atoms": 0.083, "formation_energy_eV_per_atom": -0.069, "structure_is_from": "Alexandria"}, {"formula": "Te", "share_of_atoms": 0.042}], "energy_above_that_mixture_meV_per_atom": 44}, "notes_on_the_results": {"notes": ["With a gap as narrow as this crystal's, r²SCAN+rVV10 can put the wrong valley lowest, as it does in Ge.", "Through its 3 Te and 1 Se, Ag shares corners with 7 Ag (Ag–Se/Te–Ag 98 to 110°) and 5 Ge. Through its 2 Te and 2 Se, Ge shares corners with 10 Ag and 2 Ge (Ge–Se–Ge 114°).", "The formation energy is relative to fcc Ag, diamond Ge, trigonal Te and trigonal Se.", "No moments survive from a start with parallel spins.", "The band gap is indirect, from a point near k = (1, 0.22, 0) to Γ. The least direct gap lies at Γ. Here k is in the reciprocal axes of the conventional cell.", "Spin–orbit coupling changes the gap by at most a third, and on average narrows the direct gaps by under a third of the least one, so the bands are taken not to be inverted by it."]}, "run_times": {"relaxation_and_ground_state": ["The learned potential PET-MAD, first guess at the structure, which DFT may not use (12 atoms): 12 s on 4 vCPUs (Intel Xeon).", "r²SCAN+rVV10 single point, 6 runs (12 atoms): from 9 s (36 k-points, light settings) to 44 s (36 k-points, spin-polarised, light settings) on 4 vCPUs, summing to 2.5 min.", "r²SCAN+rVV10 relaxation (12 atoms, 72 k-points, 6 steps): 46 s on 4 vCPUs (Intel Xeon 6975P-C).", "r²SCAN+rVV10 single point with band energies (12 atoms, 72 k-points, bands at 85 k-points): 15 s on 16 vCPUs (AMD EPYC).", "r²SCAN+rVV10 single point with band energies (12 atoms, 72 k-points, bands at 12 k-points): 22 s on 4 vCPUs (AMD EPYC).", "r²SCAN+rVV10+SOC single point with band energies, 2 runs (12 atoms, 36 k-points): 22 s (bands at 12 k-points) and 33 s (with a search for the band edges over many further k-points) on 16 vCPUs (AMD EPYC).", "Together these used 34 vCPU-minutes."]}}